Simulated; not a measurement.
{"formula": "Sr2CoScO5", "space_group": "P2_1", "property": "band gap and magnetic moments under pressure", "method": {"name": "r²SCAN+U (U = 2.3 eV on Co), from cells of slightly less and more volume with the shape and atoms relaxed, at 0 K", "program": "dft", "known_error": "In our tests of r²SCAN on nine mostly stiff crystals without moments, the gap's dE/d ln V was on average 1.0 eV from the measured one and its dE/dP 7 meV per GPa, though a soft crystal's error per GPa can be many times that, and those tests say nothing of a magnet's slopes."}, "notes": ["The remaining notes are on the crystal's structure and ground state.", "In our tests on oxides, the gap in r²SCAN with a U missed measured ones by 0.5 eV on average, and was about as often too wide as too narrow.", "r²SCAN+U can choose the wrong magnetic order, or give one to a crystal that really has none.", "With a U, an order of the d orbitals can distort a crystal far more than it really does."], "caution": "Some of these results are doubtful; see the notes after them.", "values": {"gap_slope_with_pressure_meV_per_GPa": 7.4, "gap_slope_with_log_volume_eV": -0.56, "least_direct_gap_slope_with_log_volume_eV": null, "log_moment_slope_with_log_volume": 0.04, "hydrostatic_bulk_modulus_GPa": 74.9}, "structure": {"cell": {"a": 3.307, "b": 10.455, "c": 7.16, "beta": 103.15}, "sites": [["Sr", "2a", 0.1028, 0, 0.2191], ["Sr", "2a", 0.1411, 0.3681, 0.2814], ["Co", "2a", 0.4456, 0.2327, 0.9212], ["Sc", "2a", 0.218, 0.6587, 0.4202], ["O", "2a", 0.0509, 0.6444, 0.0983], ["O", "2a", 0.2837, 0.0287, 0.5736], ["O", "2a", 0.3148, 0.2898, 0.6422], ["O", "2a", 0.3584, 0.6794, 0.7076], ["O", "2a", 0.4869, 0.8918, 0.991]], "relaxed_in": "r²SCAN+U (U = 2.3 eV on Co)", "starting_structure": "a calculated one from the Alexandria database"}, "ground_state": {"method": "r²SCAN+U", "program": "dft", "energy_above_hull_meV_per_atom": 76, "band_gap_eV": 2.19, "magnetic_order": "antiferromagnetic"}, "notes_on_the_results": {"notes": ["With 2% less and more volume (steps of 0.02 in ln V), and the shape and atoms relaxed, in the same magnetic order, the pressure changes by +1.44 and −1.56 GPa, which is a bulk modulus of 74.9 GPa. Each 1% of volume changes a by 0.18%, b by 0.17% and c by 0.62%, and the angles too.", "The r²SCAN+U gap changes by +13 meV when squeezed and by −10 meV when stretched, so dE/d ln V is −0.56 eV and dE/dP is 7.4 meV per GPa.", "The least direct gap changes by −2 meV when squeezed and by −14 meV when stretched. Those make no single slope. The squeezed side alone gives a dE/d ln V of 0.09 eV and the stretched side −0.71, and neither counts as a result.", "The integral of the spin density's size, which is 0.42 μB per atom, changes by −0.06% when squeezed and by +0.10% when stretched, so d ln m/d ln V is 0.04.", "A slope of under 1 eV in the volume is within the method's error, so even its sign is unsure.", "The remaining notes are on the crystal's structure and ground state.", "The crystal's relaxation began in space group Cmc2_1 with 18 atoms in the primitive cell, and didn't keep that symmetry."]}, "run_times": {"this_property": ["r²SCAN+U relaxation in a fixed cell, 9 runs (36 atoms, 90 k-points, spin-polarised): from 89 s (3 steps) to 3.7 min (7 steps) on 16 vCPUs (AMD EPYC), summing to 27 min.", "r²SCAN+U single point with band energies, 3 runs (36 atoms, 90 k-points, spin-polarised): from 80 s (bands at 31 k-points) to 2.1 min (bands at 36 k-points) on 16 vCPUs (AMD EPYC), summing to 4.9 min.", "Together these used 8.6 vCPU-hours."]}}